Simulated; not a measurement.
{"formula": "CaYPdAg", "space_group": "F-43m", "property": "orbital make-up of the electronic states", "method": {"name": "r²SCAN, with Löwdin's projections of the states", "program": "our DFT code", "known_error": "In our tests on 61 crystals, our DFT code and VASP agreed within 0.05 eV on a centre and 1 point on a share nine times in ten, but another choice of orbitals often changes a share by 10 to 60% of itself, and typically moves a centre by 0.1 eV, or by 0.3 for an early metal's d and 0.7 for a metal's p."}, "notes": ["Our DFT code projects the states on free atoms' orbitals, made orthogonal by Löwdin's method, and our own script averages over energy, so counts and shares are approximate.", "A shell's centre is the mean energy of the middle 80% of its filled states, over all its element's atoms, and its marks are the means around their 10% and 90% points. Its count includes its share of the bonds, so a formally empty shell has one too.", "Energies are from the Fermi level, and states are counted down to −12 eV, or −17 for Y 4d. A shell may have gaps between its marks, so its centre is a mean and needn't be a level. Weight in a distant band can pull a mark far out, and the centre too.", "Densities of states are of both spins, and are converged to about 5%, except beside narrow peaks and in dips. Those at the Fermi level are averaged over about 0.1 eV, so beside a steep edge they take in its tail.", "The rest of the states lies in shells that aren't named, such as most elements' outer s, or in no orbital, as between the atoms. Most metals' empty p shells aren't projected on, so their neighbours' counts and shares take in part of that weight.", "The empty d shell of Ca is projected on for the shares, and not for the counts.", "The d shells of Ca and Y are wide enough to take in part of the neighbours' states, so their weight in the filled states and at the Fermi level can be too high."], "structure": {"cell": {"a": 7.121}, "sites": [["Ca", "4a", 0, 0, 0], ["Y", "4b", 0.5, 0.5, 0.5], ["Pd", "4c", 0.25, 0.25, 0.25], ["Ag", "4d", 0.75, 0.75, 0.75]], "relaxed_in": "r²SCAN", "starting_structure": "a calculated one from the Alexandria database"}, "values": {"filled_shells": {"Y 4d": {"electrons_per_atom": 2.2, "centre_eV": -1.9, "lower_mark_eV": -4.7, "upper_mark_eV": -0.2}, "Pd 4d": {"electrons_per_atom": 9.5, "centre_eV": -3.02, "lower_mark_eV": -3.5, "upper_mark_eV": -2.5}, "Ag 4d": {"electrons_per_atom": 9.8, "centre_eV": -5.35, "lower_mark_eV": -5.5, "upper_mark_eV": -5.1}}, "states_at_the_fermi_level_per_eV_per_atom": 0.61, "mean_states_per_eV_per_atom_in_ranges_from_the_fermi_level": {"−1.5 to 0 eV": 0.4, "−0.3 to 0 eV": 0.62, "0 to 0.3 eV": 0.63, "0 to 1.5 eV": 0.64}, "shares_at_the_fermi_level_percent": {"Y 4d": 44, "Ca 3d": 17, "Pd 4d": 6, "Ag 4d": 2, "the rest": 31}, "states_at_the_fermi_level_per_eV_per_atom_of_its_element": {"Ca 3d": 0.41, "Y 4d": 1.07, "Pd 4d": 0.15, "Ag 4d": 0.048}}, "ground_state": {"method": "r²SCAN", "program": "our DFT code", "energy_above_hull_meV_per_atom": 94, "magnetic_order": "none"}, "notes_on_the_results": {"notes": ["Within 1.5 eV of the Fermi level the density of states, per eV and atom and averaged over about 0.1 eV, is highest (0.98) at the upper end of that range. Within 1.5 eV of the Fermi level it is lowest (0.20) at −0.90 eV."]}, "run_times": {"this_property": ["Our DFT code, r²SCAN single point with density of states, 2 runs (4 atoms, 9×9×9 k-mesh, 16×16×16 k-mesh for the density of states): 15 to 40 s each on 4 vCPUs (Intel Xeon).", "Of these, the runs added for the analysis of the shells (methods run: r²SCAN) used 2.7 vCPU-minutes.", "Of these, the runs added for the analysis of the Fermi level (methods run: r²SCAN) used 60 vCPU-seconds.", "A calculation may also rest on runs that weren't added for it."]}}